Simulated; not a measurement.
{"formula": "Lu3NiGa5", "space_group": "P-62m", "property": "plasma frequency and Fermi velocity", "method": {"name": "r²SCAN", "program": "The DFT code and BoltzTraP2 26.3.1", "known_error": "In our tests on 28 metals, its plasma frequencies missed the measured ones by 13% in the median and were mostly too high, most of all in the magnets Fe and FeSn, at 1.7 and 2.6 times the measured."}, "notes": ["BoltzTraP2 interpolated the bands from 288 irreducible k-points. The sums over the Fermi surface are at 300 K, without spin–orbit coupling. The plasma frequency is Drude's, unscreened. All electrons are taken to have one mean free path λ, which isn't calculated. Correlations that make electrons heavier are left out."], "structure": {"cell": {"a": 6.722, "c": 4.126}, "sites": [["Lu", "3f", 0.408, 0, 0], ["Ni", "1a", 0, 0, 0], ["Ga", "2d", "1/3", "2/3", 0.5], ["Ga", "3g", 0.764, 0, 0.5]], "relaxed_in": "r²SCAN", "starting_structure": "a calculated one from the Materials Project"}, "values": {"plasma_frequency_eV": 3.05, "rms_fermi_velocity_1e5_m_per_s": 5.15, "resistivity_times_mean_free_path_1e-16_ohm_m2": 28.4, "lowest_plasma_frequency_eV": 3.02, "highest_plasma_frequency_eV": 3.1, "resistivity_times_mean_free_path_along_best_axis_1e-16_ohm_m2": 25.5, "resistivity_times_mean_free_path_along_worst_axis_1e-16_ohm_m2": 30.0}, "ground_state": {"method": "r²SCAN", "program": "dft", "energy_above_hull_meV_per_atom": 0, "magnetic_order": "none"}, "notes_on_the_results": {"notes": ["The plasma frequency is 3.02 eV in the ab plane and 3.10 along c, with a root mean square of 3.05. On their own k-mesh, these sums have 0.24 states per eV and atom at the Fermi level.", "The resistivity times λ is 30.0 × 10⁻¹⁶ Ω m² in the ab plane and 25.5 along c, with a harmonic mean of 28.4."]}, "run_times": {"this_property": ["r²SCAN single point with band energies, 2 runs (9 atoms, 360 k-points): 28 s (bands at 48 k-points) and 43 s (bands at 126 k-points) on 4 vCPUs (AMD EPYC).", "r²SCAN single point with band energies, 3 runs (9 atoms, 360 k-points): from 18 s to 22 s (both of those: bands at 320 k-points) on 16 vCPUs (AMD EPYC), summing to 59 s.", "BoltzTraP2, band interpolation and Boltzmann transport, 3 runs (9 atoms, 6 bands): from 4 s (126 irreducible k-points) to 6 s (288 irreducible k-points) on 4 vCPUs (AMD EPYC), summing to 15 s.", "Together these used 21 vCPU-minutes."]}}